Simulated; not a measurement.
{"formula": "Ba3ThS7", "space_group": "Imm2", "property": "relaxed structure and formation energy", "method": {"name": "r²SCAN+rVV10", "program": "our DFT code"}, "notes": ["A learned potential took the relaxation's first steps, and DFT finished it. No distortion of lower symmetry was looked for, except any that an order of spins or orbitals brings, so the crystal may be unstable against one.", "The values with spin–orbit coupling rest on a further run, with no atom moved. All the others leave it out. In our tests on ThN and ThTe, the coupling raised the formation energy by 0.01 eV per atom in our DFT code, but by 0.06 and 0.03 in VASP.", "The hull is built from a list of measured and predicted phases of these elements, in the same method. Most of those were relaxed by a learned potential and then loosely by DFT, which in a few left the potential's cell as it was.", "In our tests the cohesive energies of Th to Cm missed by up to 1 eV per atom.", "A label such as Ba1 counts that element's sites, in the structure's order.", "The formation energy is relative to bcc Ba, fcc Th and orthorhombic S₈.", "Our list of phases has no other structure of this formula, so none was compared.", "Thorium has no stable isotope, so this crystal is radioactive.", "The gap in r²SCAN+rVV10 is typically 20 to 30% too narrow, by our tests."], "values": {"formation_energy_eV_per_atom": -2.044, "energy_above_hull_meV_per_atom": 0, "cohesive_energy_eV_per_atom": 5.19, "band_gap_eV": 2.09, "gap_is_direct": false, "least_direct_gap_eV": 2.12, "density_g_per_cm3": 4.65, "volume_Å3_per_atom": 28.17, "magnetic_order": "none", "formation_energy_with_spin_orbit_eV_per_atom": -2.043, "band_gap_with_spin_orbit_eV": 2.09, "least_direct_gap_with_spin_orbit_eV": 2.12, "dimensions_of_bonding": 3, "is_polar": true, "nearest_neighbours_Å": {"S–S": 2.1, "Th–S": 2.82, "Ba–S": 3.16}, "neighbours": {"Ba1": "9 S at 3.16 to 3.27 Å", "Ba2": "9 S (7 at 3.16 to 3.44 and 2 at 3.87 Å)", "Th": "8 S at 2.82 to 2.93 Å", "S1": "2 Th at 2.85 Å (158° apart) and 3 Ba (2 at 3.18 and 1 at 3.23 Å)", "S2": "1 S at 2.10 Å, 1 Th at 2.89 Å and 3 Ba (2 at 3.19 and 1 at 3.22 Å)", "S3": "1 Th at 2.82 Å and 4 Ba (3 at 3.16 and 1 at 3.27 Å)", "S4": "1 S at 2.10 Å, 1 Th at 2.93 Å and 5 Ba (2 at 3.16, 1 at 3.44 and 2 at 3.87 Å)"}, "lowest_mixture_of_other_formulas": [{"formula": "Ba2ThS6", "space_group": "P4_2/nmc", "share_of_atoms": 0.818, "formation_energy_eV_per_atom": -1.945, "structure_is_from": "the Materials Project"}, {"formula": "BaS", "space_group": "Fm-3m", "share_of_atoms": 0.182, "formation_energy_eV_per_atom": -2.448, "structure_is_from": "the Materials Project"}], "energy_above_that_mixture_meV_per_atom": -7}, "structure": {"cell": {"a": 5.598, "b": 12.074, "c": 9.168}, "sites": [["Ba", "2a", 0, 0, 0], ["Ba", "4d", 0, 0.2598, 0.2963], ["Th", "2b", 0, 0.5, 0.9119], ["S", "2a", 0, 0, 0.3519], ["S", "4c", 0.3128, 0, 0.7057], ["S", "4d", 0, 0.2688, 0.9522], ["S", "4d", 0, 0.4131, 0.6132]], "relaxed_in": "r²SCAN+rVV10", "before_relaxation": {"source": "a calculated one, made by putting other elements into a structure from the Materials Project or the Crystallography Open Database and relaxing it with the learned potential PET-OMat", "space_group": "Imm2", "cell": {"a": 5.657, "b": 12.186, "c": 9.28}, "sites": [["Ba", "2a", 0, 0, 0], ["Ba", "4d", 0, 0.26, 0.297], ["Th", "2b", 0, 0.5, 0.9132], ["S", "2a", 0, 0, 0.3517], ["S", "4c", 0.3141, 0, 0.7047], ["S", "4d", 0, 0.2704, 0.9535], ["S", "4d", 0, 0.4139, 0.6167]]}}, "notes_on_the_results": {"notes": ["Through its 9 S, Ba1 shares faces with 6 Ba and 2 Th, edges with 2 Ba, and corners with 4 Ba and 4 Th. Through its 9 S, Ba2 shares faces with 3 Ba and 3 Th, edges with 7 Ba, and corners with 3 Ba and 1 Th. Through its 8 S, Th shares faces with 8 Ba, and corners with 6 Ba and 2 Th.", "The relaxed crystal is itself among the listed phases, one built by analogy with a form of Ba₃ThSe₇.", "No moments survive from a start with parallel spins.", "The band gap is indirect, from the zone-boundary point k = (0, 1, 0) to the zone-boundary point k = (0.5, 0.5, 0). The least direct gap lies at a point near k = (0.5, 0, 0). Here k is in the reciprocal axes of the conventional cell."], "on_the_method": {"known_error": "On compounds with a large volume per atom in our tests, it missed measured formation enthalpies by 0.06 eV per atom and volumes by 1.7% on average. Its competing phases and elements may have used any of our builds. Put on one zero, their energies agreed within 0.13 meV per atom in nine of ten, but about one magnetic run in fifty ended in another state."}}, "run_times": {"relaxation_and_ground_state": ["The learned potential PET-MAD, first guess at the structure, which DFT may not use (11 atoms): 9 s on 4 vCPUs (Intel Xeon).", "Our DFT code, r²SCAN+rVV10 single point, 3 runs (11 atoms): from 9 s (24 k-points) to 22 s (135 k-points) on 4 vCPUs (Intel Xeon), summing to 46 s.", "Our DFT code, r²SCAN+rVV10 relaxation (11 atoms, 32 k-points, 6 steps): 22 s on 4 vCPUs (Intel Xeon 6975P-C).", "Our DFT code, r²SCAN+rVV10 single point with band energies, 2 runs (11 atoms, 32 k-points): 20 s (bands at 26 k-points) and 33 s (bands at 57 k-points) on 4 vCPUs (Intel Xeon).", "Our DFT code, r²SCAN+rVV10+SOC single point with band energies (11 atoms, 24 k-points, bands at 9 k-points): 27 s on 4 vCPUs (Intel Xeon 6975P-C).", "Together these used 10 vCPU-minutes."]}}